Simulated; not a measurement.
{"compound": "Zr(C17H29)(C7H7)", "formula": "C24H36Zr", "g_per_mol": 415.8, "ligands_with_charges_guessed_from_their_bond_lengths": {"C17H29": "CC(C)c1c[c-](C(C)C)c(C(C)C)c1C(C)C, bound by 5 C", "C7H7": "C1=CC=C[CH-]C=C1, bound by 7 C"}, "crystal": "The start is a measured structure (at 150 K, Glöckner et al., 2012, doi:10.1039/c2dt12132h; COD 7019078). As it's used here, it's in P2_1/c and is made of molecules, with 4 C24H36Zr in a primitive cell.", "method": "Plane-wave PAW DFT in VASP 6.6.1, at 520 eV, without spin–orbit coupling. rev-vdW-DF2 relaxed the crystal, with its cell and in its starting symmetry unless a mode at Γ proved clearly unstable, and the free molecule. r²SCAN-D4, r²SCAN+rVV10 and, in all but the dearest crystals, PBE0-D4 are single points on those structures. The compound is taken to stay this crystal and to evaporate whole: melting, other crystal forms, the loss of a ligand and decomposition weren't calculated, so a value doesn't show that it can be sublimed. Each molecule is in a cube that keeps it over 9 Å from its images, with a dipole correction. The crystal's k-mesh is 2×1×1 for its energies, in a primitive cell of 8.6×14.9×16.3 Å, and repeats over at least 10.5 Å for its relaxation. PBE0's exact exchange is cut off at 7 Å in both phases. No larger or smaller molecule was tried in the vapour. Its vibrations weren't calculated, so it has no vapour pressure, and the crystal's stability is untested.", "known_errors": ["In a check against measurements, rev-vdW-DF2 met our marks for enthalpies and temperatures, but missed our mark for changes between like compounds. They're mostly halides, carbonyls, cyclopentadienyls and β-diketonates, with no amide or alkoxide. Some vibrations, single points and gases' shapes were redone after its first scores.", "On 69 measured crystals the enthalpy's mean error was 13% in rev-vdW-DF2, 13% in r²SCAN-D4, 19% in r²SCAN+rVV10 and 11% in PBE0-D4, with biases of +8%, +3%, +17% and +3%. Part of that is the measurements', as two of one compound differ by 13% on average, in the 39 that have several. In rev-vdW-DF2 the change between 92 like pairs was off by 14 kJ/mol (81% of its mean size), with the right sign in 40 of the 53 changes of 10 kJ/mol or more.", "On 29, the kelvins at which a measured pressure is reached were off by 8%, 12%, 8% and 12%, in that order of methods, and the pressures by a mean 1.0, 1.6, 1.0 and 1.7 powers of ten. For the 16 metal-organics, hypothetical packings included, log10 of the calculated pressure over the measured one averaged +1.2, +1.9, +0.1 and +2.4, and 9 M(acac)3's entropies of sublimation were 12 to 20% too high, which r²SCAN+rVV10's high enthalpies offset.", "Hypothetical packings were off by 24% in 25 enthalpies and 15% in 6 temperatures, in rev-vdW-DF2. The worst temperature, ZrBr4's, was off by -44%.", "A second DFT program, our DFT code, repeated 44 early crystals' static energies on the same structures. It differed by a mean 1.5% in r²SCAN+rVV10, but was always lower in rev-vdW-DF2: by 4 to 7% for compounds with carbon, and by up to 18% for halides.", "In small crystals, 680 eV (six tested) or finer grids (five) moved the static energies by 0.6% at most. Another 3 Å on the least vacuum and the mesh's least repeat (eleven) moved them by up to 0.3%, or 2% in SbI3. A larger cell for the vibrations moved six crystals' entropies by up to 1.6%, and their lowest optical modes by up to 7%, but in 39 whose first cell had forces of over 0.04 eV/Å it moved the entropy by up to 6%, and in 17 of those a low mode by 10 to 58%. ", "For a random 30 early molecules of over 35 atoms, a longer search of the gas's shapes, from another seed, gained at most 0.6 kJ/mol (0.3% of the static energy). "], "spin": {"net_unpaired_electrons": "0", "about": "The lowest that was found in r²SCAN, for the molecule in its starting shape. It's held in both phases, with the crystal's molecules parallel.", "others_in_kJ_per_mol_above_it": {"2": 180}}, "sublimation": [{"change": "Zr(C17H29)(C7H7), crystal → Zr(C17H29)(C7H7), gas", "static_energy_kJ_per_mol": {"rev-vdW-DF2": 137.4, "r²SCAN-D4": 117.0, "r²SCAN+rVV10": 140.7, "PBE0-D4": 110.1, "range": "30.6 kJ/mol, 24% of their mean size"}, "enthalpy_at_298_K_kJ_per_mol_guessed_as_2RT_less": {"rev-vdW-DF2": 132.4, "r²SCAN-D4": 112.0, "r²SCAN+rVV10": 135.7, "PBE0-D4": 105.1, "range": "30.6 kJ/mol, 25% of their mean size"}}], "parts_of_the_first_static_energy_kJ_per_mol": {"parting_the_rigid_molecules_in_rev-vdW-DF2": 142.4, "their_relaxing_in_the_gas_in_rev-vdW-DF2": -5.0, "the_D4_term_of_r²SCAN-D4": 80.4, "the_D4_term_of_PBE0-D4": 125.9}, "in_rev-vdW-DF2": {"mean_bonds_Å": {"measured": {"Zr–C": 2.415}, "relaxed_crystal": {"Zr–C": 2.425}, "gas": {"Zr–C": 2.425}}, "crystal": {"density_g_per_cm3": 1.321, "short_contacts_between_molecules_Å": {"C···H": 2.65, "H···H": 2.12, "C···C": 3.56}, "space_group": "P2_1/c", "hall_symbol": "-P 2ybc", "cell_Å_and_degrees": [14.949, 8.588, 16.285, 90.0, 90.363, 90.0], "fractional_sites": "Zr 0.8248 0.6742 0.6958; C 0.7281 0.0951 0.5087; C 0.8873 0.0199 0.5395; C 0.6780 0.1017 0.8450; C 0.8194 0.9601 0.8849; C 0.5387 0.7893 0.5539; C 0.6282 0.5388 0.5599; C 0.5224 0.7947 0.7954; C 0.6279 0.5695 0.8200; C 0.7905 0.9619 0.5360; C 0.7269 0.9437 0.8448; C 0.6330 0.7175 0.5598; C 0.5942 0.6895 0.7569; C 0.9353 0.5776 0.6069; C 0.9782 0.6752 0.6665; C 0.8724 0.4543 0.6204; C 0.9691 0.6742 0.7540; C 0.8366 0.3992 0.6965; C 0.9147 0.5750 0.8035; C 0.8555 0.4529 0.7779; C 0.7848 0.9553 0.6958; C 0.7582 0.8984 0.6172; C 0.7298 0.8863 0.7571; C 0.6862 0.7900 0.6295; C 0.6686 0.7823 0.7165; H 0.7283 0.1885 0.5553; H 0.6585 0.0555 0.5006; H 0.7506 0.1452 0.4501; H 0.8960 0.1127 0.5857; H 0.9339 0.9251 0.5550; H 0.9067 0.0689 0.4796; H 0.7177 0.1888 0.8113; H 0.6681 0.1446 0.9080; H 0.6122 0.0936 0.8144; H 0.8539 0.8470 0.8890; H 0.8131 0.0074 0.9475; H 0.8627 0.0396 0.8500; H 0.4969 0.7540 0.6062; H 0.5044 0.7516 0.4971; H 0.5421 0.9175 0.5537; H 0.5901 0.4975 0.5059; H 0.5948 0.4926 0.6148; H 0.6957 0.4876 0.5577; H 0.4638 0.7246 0.8135; H 0.4997 0.8842 0.7517; H 0.5476 0.8539 0.8510; H 0.5712 0.5149 0.8521; H 0.6713 0.6234 0.8669; H 0.6666 0.4768 0.7900; H 0.7867 0.8686 0.4891; H 0.6874 0.8614 0.8818; H 0.6682 0.7503 0.5028; H 0.5602 0.6237 0.7078; H 0.9478 0.6064 0.5425; H 0.0186 0.7706 0.6424; H 0.8446 0.4008 0.5651; H 0.0034 0.7686 0.7863; H 0.7841 0.3109 0.6911; H 0.9140 0.6023 0.8690; H 0.8156 0.4006 0.8266; H 0.8384 0.0389 0.7075"}, "gas": {"Zr(C17H29)(C7H7)": {"search": "The learned potential OrbMol-v2 relaxed 40 shaken starts, with any groups turned, and no other isomer tried. DFT relaxed the shape that it has in the crystal's start, and the potential's lowest. They ended within 0.3 kJ/mol. One ring was then turned halfway to its next atom and it was relaxed again, which gained under 0.3 kJ/mol, if anything.", "ligand_atoms_at_bonding_distance": "Zr has 12 C", "dipole_D": 2.92, "structure_Å": "Zr 0.000 -1.028 -0.044; C 2.250 2.628 -2.466; C 3.310 0.423 -1.911; C 1.255 2.382 3.274; C 1.334 -0.130 3.442; C -1.525 3.266 -1.950; C -2.375 0.911 -2.342; C -2.122 2.977 1.874; C -2.813 0.535 1.846; C 1.978 1.157 -2.098; C 0.567 1.066 2.863; C -1.141 1.775 -2.032; C -2.121 1.666 1.067; C 0.897 -2.490 -1.636; C 1.579 -2.723 -0.401; C -0.514 -2.413 -1.875; C 1.026 -2.921 0.904; C -1.584 -2.554 -0.937; C -0.351 -2.954 1.291; C -1.510 -2.793 0.470; C 1.530 0.873 0.462; C 1.088 1.083 -0.876; C 0.426 1.022 1.355; C -0.322 1.355 -0.824; C -0.733 1.318 0.558; H 2.758 3.138 -1.631; H 1.321 3.177 -2.679; H 2.898 2.694 -3.354; H 3.918 0.906 -1.128; H 3.159 -0.628 -1.625; H 3.895 0.449 -2.843; H 2.290 2.403 2.898; H 1.288 2.480 4.371; H 0.732 3.257 2.861; H 0.818 -1.077 3.227; H 1.438 -0.029 4.534; H 2.349 -0.195 3.016; H -2.275 3.446 -1.164; H -1.956 3.606 -2.905; H -0.650 3.893 -1.723; H -2.857 1.262 -3.269; H -3.130 0.953 -1.542; H -2.091 -0.142 -2.479; H -3.156 3.298 2.078; H -1.615 3.783 1.322; H -1.613 2.859 2.842; H -3.827 0.843 2.151; H -2.260 0.261 2.758; H -2.903 -0.371 1.225; H 1.450 0.686 -2.949; H -0.441 1.059 3.309; H -0.471 1.667 -2.904; H -2.744 1.850 0.179; H 1.532 -2.260 -2.493; H 2.668 -2.647 -0.439; H -0.803 -2.146 -2.894; H 1.750 -2.974 1.719; H -2.585 -2.371 -1.331; H -0.541 -3.040 2.363; H -2.462 -2.771 1.002; H 2.552 0.645 0.762"}}}, "run_times": ["r²SCAN single point on a molecule, to choose its spin, in VASP, 2 runs (61 atoms): 110 to 211 s each on 16 vCPUs (AMD EPYC).", "rev-vdW-DF2 relaxation of a crystal and its cell in VASP (244 atoms): 1,901 s on 32 vCPUs (AMD EPYC).", "single points on a crystal, up to r²SCAN+rVV10, in VASP (244 atoms): 675 s on 32 vCPUs (AMD EPYC).", "single points on a crystal, up to PBE0, in VASP (244 atoms): 1,447 s on 32 vCPUs (Intel Xeon).", "rev-vdW-DF2 single point on a molecule in its crystal's shape, in VASP (61 atoms): 183 s on 16 vCPUs (AMD EPYC).", "a search of a molecule's shapes, with the learned potential OrbMol-v2 (61 atoms): 365 s on 8 vCPUs (Intel Xeon).", "rev-vdW-DF2 relaxation of a molecule in VASP, 3 runs (61 atoms): 1,270 to 2,421 s each on 16 vCPUs (AMD EPYC).", "single points on a molecule, up to r²SCAN+rVV10, in VASP (61 atoms): 411 s on 16 vCPUs (AMD EPYC).", "single points on a molecule, up to PBE0, in VASP (61 atoms): 256 s on 16 vCPUs (AMD EPYC)."]}